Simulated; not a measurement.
{"formula": "AgCuAl2O4", "space_group": "P-6m2", "property": "vacancy", "of": {"defect": "Ag vacancy", "charge": 0}, "method": {"name": "r²SCAN supercell, relaxed in a fixed cell", "program": "dft", "known_error": "In 25 pure metals the vacancy's energy was 0.3 eV from the measured one on average and up to 1.1 eV off, and five vacancies other than O's in compounds with a gap were 0.2 to 1.1 eV too low; no alloy or metallic compound was checked, and of magnetic compounds only two oxides, whose O vacancies were 0.3 and 0.9 eV too high."}, "notes": ["It is in a supercell of 128 atoms that repeats every 11.5 Å.", "Only the neutral defect was calculated, though in a crystal with a gap a charged one may cost less.", "The remaining notes are on the crystal's structure and ground state.", "r²SCAN binds monovalent Cu in oxides too weakly against divalent Cu and the metal, by about 0.1 eV for each Cu atom in our test against measurement. So it makes Cu₂O unstable against CuO and Cu, though the real one is stable.", "r²SCAN puts Cu's and Ag's filled d levels too high, so such a compound's gap is typically 0.8 to 1.5 eV too narrow, and can close."], "caution": "Some of these results are doubtful; see the notes after them.", "values": {"formation_energy_with_its_atom_put_in_its_element_eV": 0.07, "the_same_with_no_atom_moved_eV": 0.89, "element_as": "fcc Ag (space group Fm-3m)", "change_of_net_moment_muB": null}, "structure": {"cell": {"a": 2.864, "c": 11.775}, "sites": [["Ag", "1a", 0, 0, 0], ["Cu", "1d", "1/3", "2/3", 0.5], ["Al", "2i", "2/3", "1/3", 0.2606], ["O", "2g", 0, 0, 0.1794], ["O", "2h", "1/3", "2/3", 0.3421]], "relaxed_in": "r²SCAN", "starting_structure": "a calculated one from the Open Quantum Materials Database"}, "ground_state": {"method": "r²SCAN", "program": "dft", "energy_above_hull_meV_per_atom": 27, "magnetic_order": "none"}, "notes_on_the_results": {"notes": ["Relaxing moves the nearest atoms: 2 O by 0.02 Å outwards.", "It has no moment in this cell, where both spins share an odd number of electrons equally, though a lone vacancy would have at least one unpaired. A state with 1.0 μB lies 0.05 eV lower in this cell. It was set aside, since it lies higher once each has its estimated correction for band filling. That estimate is rough for such a vacancy, so its moment is unsure. The crystal's gap in r²SCAN is 1.26 eV, and the vacancy leaves 1.0 holes in the valence band or near it. Electrons or holes crowd the band of so small a cell, and an estimate of that, 0.36 eV, has been taken off the energy. Even so, the vacancy's energy can lie 0.5 eV from a lone one's.", "Many real oxides, nitrides and halides trap a hole on one or two anions beside a cation's vacancy, and a functional without exact exchange tends to spread it. So such a vacancy's empty levels may lie much deeper in the gap, and nothing here shows that it is a shallow acceptor.", "A learned potential (PET-OMat) gave DFT its first guess, and found no other low minimum by pushing the atoms around this vacancy.", "The crystal lies above a mixture that has elemental Ag, so Ag's chemical potential in it may be above the element's, which would raise the energy by as much."]}, "run_times": {"this_property": ["The learned potential PET-OMat, relaxations of a supercell with a vacancy (127 atoms, 1 defect position): 64 s on 16 vCPUs (AMD EPYC).", "r²SCAN relaxation in a fixed cell, 3 runs (2×2×2 k-mesh): from 29 s (127 atoms, 6 steps) to 48 s (127 atoms, spin-polarised, 2 steps) on 16 vCPUs (AMD EPYC), summing to 1.8 min.", "r²SCAN single point, 4 runs (127 atoms): from 21 s (2×2×2 k-mesh) to 54 s (3×3×3 k-mesh) on 16 vCPUs (AMD EPYC), summing to 2.7 min.", "r²SCAN single point, 2 runs (8 atoms): 6 s (128 k-points) and 7 s (432 k-points) on 4 vCPUs (AMD EPYC).", "Together these used 90 vCPU-minutes.", "Its runs, timed or not, include those on the perfect crystal, but not any shared ones behind its element's energy."]}}